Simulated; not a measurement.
{"formula": "Ag2SnF6", "space_group": "P4_2/mnm", "property": "spin–orbit splittings at the band edges", "method": {"name": "r²SCAN with spin–orbit coupling", "program": "dft", "known_error": "In our tests on 11 semiconductors with no atom heavier than tellurium, r²SCAN's split-off energies were typically 5% under the measured ones (in Carrier and Wei, arXiv:cond-mat/0403409), while its gaps are usually too narrow, and its spin splittings have had only one test against measurement (Sakano et al., arXiv:1205.3005)."}, "notes": ["The bands, and so the gap, were made self-consistent with spin–orbit coupling, with no atom moved.", "The crystal has an inversion, which with time reversal keeps every level twofold, so no band's spins are split.", "Coordinates of k are in the reciprocal axes of the conventional cell.", "The remaining notes are on the crystal's structure and ground state.", "r²SCAN puts Cu's and Ag's filled d levels too high, so such a compound's gap is typically 1 to 2 eV too narrow, and can close."], "structure": {"cell": {"a": 5.289, "c": 10.532}, "sites": [["Ag", "4e", 0, 0, 0.3382], ["Sn", "2a", 0, 0, 0], ["F", "4f", 0.2639, 0.2639, 0], ["F", "8j", 0.3186, 0.3186, 0.3628]], "relaxed_in": "r²SCAN", "starting_structure": "a calculated one from the Alexandria database"}, "values": {"r²SCAN_gap_without_the_coupling_eV": 1.72, "r²SCAN_gap_with_the_coupling_eV": 1.66, "valence_top_at": "near k = (0.42, 0, 0)", "conduction_bottom_at": "Γ", "valence_spin_splitting_meV": 0, "valence_spin_splitting_coefficient_α_eV_Å": 0, "conduction_spin_splitting_meV": 0, "conduction_spin_splitting_coefficient_α_eV_Å": 0}, "ground_state": {"method": "r²SCAN", "program": "dft", "energy_above_hull_meV_per_atom": 9, "magnetic_order": "none"}, "notes_on_the_results": {"notes": ["Without the coupling, neither edge is a threefold level that lies clear of the other bands, so no split-off energy is given.", "The remaining notes are on the crystal's structure and ground state.", "The crystal lies 9 meV per atom above another structure of this formula, one from our own calculations in space group C2/m."]}, "run_times": {"this_property": ["r²SCAN+SOC single point with band energies (18 atoms, 36 k-points, with a search for the band edges over many further k-points): 12 s on 16 vCPUs (AMD EPYC)."]}}